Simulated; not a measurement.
{"material": "amorphous Zr₇₅Mo₂₅", "nominal_atomic_percent": {"Mo": 25.0, "Zr": 75.0}, "how_its_cells_were_made": "The learned potential PET-MAD-S 1.6 cooled 6 melts of about 100 atoms (starting temperature 1800 to 2000 K) at 14 to 16 K/ps, with its pressure corrected to DFT's, to 45% of their starting temperature, and then to 300 K in a few ps. VASP, in r²SCAN at one k-point, without spin, then relaxed each glass's atoms and volume at 0 K. So fast a quench leaves more disorder than a real glass has, and the composition may really crystallise or unmix.", "cell": "Number 6 of 6. One cell's values scatter about the glass's.", "atoms_in_the_cell": {"Mo": 25, "Zr": 75}, "structure": {"method": "A learned potential's quench, relaxed in r²SCAN by VASP.", "cubic_cell_side_angstrom": 12.871, "positions_angstrom": {"Mo": [[4.97, 7.04, 3.62], [9.92, 0.67, 4.33], [4.02, 9.95, 5.15], [0.83, 9.27, 8.65], [9.25, 5.38, 12.63], [11.82, 6.61, 5.62], [7.0, 8.91, 11.08], [9.95, 9.85, 12.35], [2.65, 3.16, 12.51], [1.02, 3.42, 2.46], [5.22, 12.72, 1.62], [2.16, 12.18, 0.08], [8.33, 1.2, 2.29], [2.85, 12.79, 6.54], [4.92, 9.78, 2.8], [8.98, 1.81, 9.53], [9.85, 5.31, 6.23], [3.7, 0.04, 8.87], [11.16, 4.7, 1.22], [7.37, 8.34, 2.93], [11.62, 5.28, 11.19], [8.36, 3.43, 1.19], [3.25, 4.37, 7.44], [8.26, 7.65, 0.63], [2.97, 2.7, 4.64]], "Zr": [[7.6, 0.93, 5.73], [9.89, 2.38, 12.16], [2.56, 8.03, 3.42], [12.3, 8.82, 3.72], [9.5, 8.18, 5.5], [4.37, 12.68, 4.29], [5.64, 10.94, 10.14], [11.59, 10.12, 6.73], [0.37, 7.69, 10.92], [7.16, 3.36, 10.78], [11.83, 11.77, 3.52], [7.28, 6.16, 5.14], [11.75, 12.7, 11.37], [2.29, 6.67, 8.62], [3.31, 10.08, 7.93], [4.21, 7.2, 6.25], [0.69, 12.16, 8.37], [9.76, 6.28, 3.04], [1.47, 2.32, 7.32], [3.39, 4.95, 2.18], [11.46, 10.12, 9.99], [7.21, 0.69, 12.64], [4.75, 1.93, 6.76], [7.48, 3.56, 7.31], [10.24, 2.66, 6.87], [3.91, 8.31, 10.74], [4.38, 0.59, 11.72], [12.12, 3.66, 4.77], [5.86, 11.64, 7.05], [1.13, 8.1, 6.21], [3.77, 5.52, 11.43], [4.09, 2.86, 9.77], [1.09, 5.63, 0.1], [6.8, 5.4, 2.07], [12.04, 0.38, 6.19], [5.91, 8.55, 8.44], [9.75, 4.55, 9.4], [5.43, 5.39, 8.5], [12.56, 10.42, 0.61], [1.57, 1.09, 10.74], [12.69, 2.98, 12.43], [9.73, 9.54, 2.47], [5.32, 3.3, 0.24], [6.6, 9.21, 5.43], [9.8, 12.61, 8.05], [11.38, 7.53, 0.56], [11.81, 2.15, 9.38], [5.12, 7.56, 0.77], [7.34, 10.33, 0.56], [1.23, 4.25, 10.09], [9.67, 7.58, 10.76], [9.18, 11.13, 5.41], [8.65, 3.47, 4.18], [11.29, 7.44, 8.34], [1.94, 5.27, 5.23], [6.79, 6.29, 11.31], [0.15, 5.97, 2.93], [8.61, 9.84, 8.35], [4.96, 4.41, 4.94], [6.59, 0.76, 9.14], [1.95, 10.7, 10.81], [3.14, 1.59, 1.85], [8.76, 11.8, 10.78], [12.59, 4.84, 7.63], [5.94, 2.17, 3.12], [8.12, 6.75, 8.09], [1.3, 10.89, 5.41], [7.23, 11.66, 3.28], [11.07, 2.21, 2.41], [0.23, 0.62, 1.11], [2.11, 8.57, 0.48], [1.11, 1.02, 4.15], [4.39, 10.5, 0.08], [9.95, 12.28, 0.94], [2.33, 11.16, 2.52]]}}, "density": {"method": "The volume that VASP's r²SCAN gave after the learned potential's quench.", "known_error": "Against 31 measured amorphous metals it was 3% high on average, and its root-mean-square error in a change was 9%.", "g_per_cm3": 7.2}, "resistivity": {"method": "Calculated by the Kubo–Greenwood formula, in r²SCAN without spin, by our plane-wave PAW DFT code, at 500 eV on a shifted 3×3×3 mesh. The formula's delta function is broadened to a half-width of 0.1 eV at 1/e of its height. The conductivity is averaged over the axes. The structure is VASP's relaxed one, with no thermal motion, so the temperature enters only by the Fermi function. Spin–orbit coupling, localisation beyond the cell, and a real sample's impurities, voids and surfaces are left out.", "known_error": "It narrowly missed our bar on 93 measured amorphous metals with under 40% of Mn, Fe and Co. It was about 10% low on average, and the root-mean-square error of the logarithm was 26% (32% among films), against 53% for one constant. By a split made afterwards, the 71 that are based on transition metals give 21% against 28%, with 83% of clearly different pairs in the right order, where our bar is 85%. All ten that measure over 300 µΩ cm came out at 0.4 to 0.7 of that. Only one of the 93 held nitrogen, and none was a boride or phosphide of an early transition metal.", "at_300_k_microohm_cm": 132.0, "at_other_broadenings_microohm_cm": {"0.05 eV": 136.0, "0.2 eV": 131.0, "0.4 eV": 129.0}, "notes_on_the_results": {"cautions": ["Among the checked alloys that were calculated at 100 to 200 µΩ cm, one constant did as well as this method (22%), so a small difference from another such alloy may not be real."]}}, "density_of_states": {"method": "Our sums over the same levels, in r²SCAN without spin, by our plane-wave PAW DFT code, each broadened by exp(−x²/s²) with s = 0.15 eV, and counting both spins.", "known_error": "It wasn't checked against measurements. A measured Sommerfeld coefficient is larger than the bare one, by the electrons' coupling to vibrations and spins.", "at_the_fermi_level_per_ev_and_atom": 1.1}, "run_times": ["r²SCAN ground state and Kubo–Greenwood sums in our DFT code (100 atoms): 469 s on 16 vCPUs (AMD EPYC)."]}